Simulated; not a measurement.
{"formula": "As2SeS2", "space_group": "P2_1/c", "property": "point defect", "of": {"defect": "interstitial S"}, "method": {"name": "HSE06 supercell at one k-point, with the atoms held where r²SCAN+rVV10 left them after a search in PBEsol, and corrected for its size", "program": "VASP 6.6.1, with our DFT code for the band gap and the permittivities, and pydefect 0.10.1 for the correction"}, "notes": ["Charges from +2 to −2 were calculated, in a supercell of 60 atoms whose images lie 9.5 Å apart. There, at one mean-value k-point, away from Γ, VASP relaxed 16 defect structures with PBEsol, and then, with r²SCAN+rVV10, the best at each charge that the defect held. A relaxation stops, often at its first step in the second functional, once it is predicted to gain under 4 meV more in the first or 8 meV in the second, and that gain is counted. One that runs out of steps may have up to 50 meV left. The size correction (after Kumagai and Oba) uses a static permittivity of 7.8 to 15.4 by axis.", "Only its likeliest places were calculated, so a lower one may have been missed. Only the nearest neighbours are listed, so longer bonds may be left out.", "The remaining notes are on the crystal's structure and ground state.", "The gap in r²SCAN+rVV10 is typically 20 to 30% too narrow, by our tests."], "caution": "Some of these results are doubtful; see the notes after them.", "structure": {"cell": {"a": 4.483, "b": 9.459, "c": 11.922, "beta": 107.48}, "sites": [["As", "4e", 0.053, 0.1288, 0.2786], ["As", "4e", 0.288, 0.673, 0.9832], ["Se", "4e", 0.1803, 0.0825, 0.6633], ["S", "4e", 0.0603, 0.7044, 0.5987], ["S", "4e", 0.3688, 0.6313, 0.3831]], "relaxed_in": "r²SCAN+rVV10", "starting_structure": "a calculated one from the Materials Project"}, "values": {"host_band_gap_eV": 1.79, "stable_charges": [2, 0], "further_charges_may_be_stable": true, "transition_levels": [{"charges": "+2/0", "above_valence_band_eV": 0.1, "below_conduction_band_eV": 1.69}]}, "ground_state": {"method": "r²SCAN+rVV10", "program": "our DFT code", "energy_above_hull_meV_per_atom": 20, "magnetic_order": "none"}, "notes_on_the_results": {"notes": ["VASP then ran HSE06 on four of the defect's structures and on the perfect cell, with the atoms held. Those are the states that were stable in r²SCAN or might become so, and the hybrid hasn't tested any other charge. The valence-band top is the perfect cell's highest level, moved by r²SCAN's step from its k-point to the true top, and the gap of 1.8 eV is HSE06's by our DFT code.", "As the Fermi level rises through the gap, the defect's charge goes from +2 to 0. (+2/0) lies 0.10 eV above the valence-band top and 1.69 eV below the conduction-band bottom. It takes more than one electron at once, but there the charge +1 lies 0.05 eV higher, so near that a negative U isn't shown. No negative state was found to be stable in the gap (though the crossing (0/−2) lies only 0.33 eV inside the conduction band).", "Counting from the valence-band top, the study from r²SCAN+rVV10's energies, in the same gap, has (+2/+1) at 0.14 eV; (+1/0) at 0.22 eV.", "At a charge of 0, it has 1 S at 1.98 Å and 1 As at 2.29 Å, and one As atom has moved 0.7 Å away from it. At a charge of +2, it has 1 S at 2.06 Å and 1 Se at 2.27 Å, and one As atom has moved 1.4 Å away from it.", "At a charge of −2 at least one starting structure didn't settle, or rearranged the whole cell, and is left out. That near the valence-band top, and at so high a charge, (+2/0) may not lie in the gap at all, given the error of the correction for the cell's size.", "The remaining notes are on the crystal's structure and ground state.", "The crystal's relaxation moved far from the starting structure.", "The crystal lies 20 meV per atom above another structure of this formula, one from our own calculations in space group P2_1/c too but with its atoms arranged differently."], "on_the_method": {"known_error": "This sort of defect wasn't checked systematically, but donors' levels deeper than 0.1 eV were 0.3 eV from measured ones on average, and anion vacancies' 0.5 eV."}}, "run_times": {"this_property": ["Our DFT code, r²SCAN single point (20 atoms, 20 k-points): 13 s on 4 vCPUs (AMD EPYC).", "Our DFT code, r²SCAN single point (20 atoms, 84 k-points): 14 s on 16 vCPUs (AMD EPYC).", "Our DFT code, r²SCAN single point with band energies, 2 runs (20 atoms, 20 k-points): 9 s (bands at 19 k-points) and 15 s (bands at 63 k-points) on 16 vCPUs (AMD EPYC).", "Our DFT code, HSE06 single point with band energies (20 atoms, 45 k-points, bands at 2 k-points): 3.9 min on 32 vCPUs (AMD EPYC).", "Our DFT code, r²SCAN single point with band energies (20 atoms, 48 k-points, bands at 4 k-points): 9 s on 16 vCPUs (AMD EPYC).", "Our DFT code, r²SCAN DFPT Γ-point phonons, permittivity and Born charges with their ground state (20 atoms, 48 k-points, further k-points of its own for the field's response): 2.5 min on 16 vCPUs (AMD EPYC).", "pydefect, finite-size charge corrections, 17 runs: 2 to 4 s each on 4 vCPUs, summing to 44 s.", "Its runs, timed or not, include those on the perfect crystal, and the semilocal search for the defect's structures."]}}